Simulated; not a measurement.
{"formula": "MgGaON", "space_group": "Pca2_1", "property": "effective masses", "method": {"name": "r²SCAN without spin–orbit coupling or phonons, as the bare bands' conductivity masses, averaged over each edge's carriers at 300 K", "program": "The DFT code and BoltzTraP2 26.3.1", "known_error": "In our tests against HSE06 with spin–orbit coupling, r²SCAN's mean masses were 8% off for the electrons of 12 semiconductors and 13% off for the holes of nine, which were mostly too light."}, "notes": ["A carrier's mass is the harmonic mean over directions.", "The distance to the next band is the least at one k-point, among the states within 0.1 eV of the edge.", "Values are capped at 50 mₑ. A heavier mass is only rough, and the interpolation's noise can make it far too light.", "Coordinates of k are in the reciprocal axes of the conventional cell.", "The remaining notes are on the crystal's structure and ground state.", "The gap in r²SCAN is typically 20 to 30% too narrow, by our tests."], "structure": {"cell": {"a": 5.605, "b": 6.443, "c": 5.193}, "sites": [["Mg", "4a", 0.0857, 0.1283, 0], ["Ga", "4a", 0.0879, 0.6137, 0.007], ["O", "4a", 0.0744, 0.131, 0.6138], ["N", "4a", 0.0921, 0.6186, 0.6375]], "relaxed_in": "r²SCAN", "starting_structure": "a calculated one from the Open Quantum Materials Database"}, "values": {"electron_mass_mₑ": 0.27, "electron_masses_by_direction_mₑ": {"along c": 0.25, "along b": 0.27, "along a": 0.27}, "electron_density_of_states_mass_mₑ": 0.26, "effective_density_of_conduction_states_at_300_K_per_cm3": 3.4e+18, "conduction_bottom_at": "Γ", "distance_to_the_next_conduction_band_eV": 3.31, "hole_mass_mₑ": 1.6, "hole_masses_by_direction_mₑ": {"along c": 0.66, "along a": 2.9, "along b": "over 50"}, "hole_density_of_states_mass_mₑ": 3.8, "effective_density_of_valence_states_at_300_K_per_cm3": 1.8e+20, "valence_top_at": "zone-boundary point k = (0, 0.5, 0)", "distance_to_the_next_valence_band_eV": 0.12}, "ground_state": {"method": "r²SCAN", "program": "dft", "energy_above_hull_meV_per_atom": 131, "magnetic_order": "none"}, "notes_on_the_results": {"notes": ["Holes, whose edge lies at the zone-boundary point k = (0, 0.5, 0): 0.66 mₑ along c, 2.94 along a and 79 along b, with a harmonic mean of 1.61. Their density-of-states mass, with all bands and valleys, is 3.77 mₑ. At the edge's own wavevector, the next band lies 0.17 eV lower. Among the states within 0.1 eV of the edge, that vertical distance falls to about 0.12 eV."]}, "run_times": {"this_property": ["r²SCAN single point with band energies (16 atoms, 48 k-points, bands at 63 k-points): 23 s on 4 vCPUs (AMD EPYC).", "r²SCAN single point with band energies, 5 runs (16 atoms, 48 k-points): from 9 s (bands at 102 k-points) to 17 s (bands at 320 k-points) on 16 vCPUs (AMD EPYC), summing to 69 s.", "BoltzTraP2, band interpolation and Boltzmann transport (16 atoms, 3 bands, 593 irreducible k-points): 21 s on 4 vCPUs (Intel Xeon).", "Together these used 21 vCPU-minutes."]}}